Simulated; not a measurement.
{"formula": "AuSe4S2Cl2", "space_group": "P-1", "property": "refractive index and optical absorption", "method": {"name": "r²SCAN+rVV10 by independent particles, moved to HSE06's gap, without excitons, local fields, phonons or spin–orbit coupling", "program": "dft", "known_error": "We have no test on magnets, and in our tests on 54 other crystals with direct gaps over 1.2 eV, it missed the refractive index measured below the gap by 3% on average."}, "notes": ["The onsets share the error of HSE06's gap. We have no test on such magnets, and in our tests on 44 magnetic insulators of 3d metals HSE06 missed the measured gap by 0.7 eV on average.", "The remaining notes are on the crystal's structure and ground state.", "Without a U, the gap in r²SCAN+rVV10 of a compound with moments on an open d shell can be several times too narrow.", "r²SCAN+rVV10 can choose the wrong magnetic order, or give one to a crystal that really has none."], "caution": "Some of these results are doubtful; see the notes after them.", "values": {"refractive_index_at_long_wavelengths": 2.83, "electronic_permittivity": 8.19, "refractive_index_at_589_nm": 2.92, "refractive_index_at_589_nm_by_polarisation": {"at 18° from a": 2.21, "at 48° from c": 3.0, "at 34° from b": 3.45}, "birefringence_at_long_wavelengths": 0.97, "birefringence_at_589_nm": 1.248, "abbe_number": null, "onset_of_direct_absorption_at_1_per_μm_eV": 1.17, "onset_above_band_gap_eV": 0.12, "onset_of_direct_absorption_at_10_per_μm_eV": 1.17, "direct_absorption_at_589_nm_per_μm": 15, "efficiency_of_an_ideal_solar_cell_0.5_μm_thick_by_direct_absorption_percent": 20.9}, "structure": {"cell": {"a": 4.227, "b": 7.592, "c": 7.885, "alpha": 67.12, "beta": 81.92, "gamma": 85.85}, "sites": [["Au", "1a", 0, 0, 0], ["Se", "2i", 0.1467, 0.2356, 0.4726], ["Se", "2i", 0.198, 0.7232, 0.2748], ["S", "2i", -0.0305, 0.4809, 0.2449], ["Cl", "2i", 0.4035, 0.8829, 0.8136]], "relaxed_in": "r²SCAN+rVV10", "starting_structure": "a calculated one, made by putting other elements into a structure from the Materials Project or the Crystallography Open Database and relaxing it with the learned potential PET-OMat"}, "ground_state": {"method": "r²SCAN+rVV10", "program": "dft", "energy_above_hull_meV_per_atom": 67, "magnetic_order": "antiferromagnetic"}, "notes_on_the_results": {"notes": ["Every transition is moved up by 0.65 eV, which makes the least direct gap 1.17 eV, as in HSE06. The band gap in HSE06 is 1.05 eV, and without phonons nothing is absorbed between the two.", "The transition across r²SCAN+rVV10's least direct gap is weak: its Kane energy 2|p|²/m is 0.18 eV, as a mean over polarisations. The first transition at that point whose mean Kane energy is 1 eV or more lies 2.98 eV higher. But absorption is strong just above that gap, so the transition across the least direct gap doesn't describe the edge.", "Up to 8 eV, the mean ε₂, smoothed by 0.1 eV, has peaks of 7.1 at 1.2 eV, 4.3 at 2.1 eV and 8.1 at 4.4 eV.", "Light of 589 nm lies above the direct gap, so the index there is the real part of a complex one, which we haven't tested and which can change fast with the wavelength. The mean index doesn't rise from 656 nm to 486, where it is 3.14 and 2.90, so it has no Abbe number.", "The mean indices, the absorption, its onsets and the efficiency are from n and k averaged over the three principal polarisations, whose permittivities are the eigenvalues of the complex tensor. The electronic permittivity is the mean of those eigenvalues in the static limit, and so needn't be the mean index squared. At 589 nm the three polarisations have indices of 2.24, 3.00 and 3.52, and coefficients 4πk/λ of 4.0, 6.0 and 35 per μm. The principal polarisations aren't all linear here, so their indices differ from those of linear ones, which give the birefringence. Where the polarisations differ much, a real film or powder can be far from their mean, depending on its grains' size and orientation.", "Sunlight (AM1.5G) offers 45.8 mA/cm² above the band gap of 1.05 eV, of which a film 500 nm thick on a mirror, with no reflection at its front, absorbs 30.5 by direct transitions. With only the radiative loss of a perfect absorber with that gap, a film's efficiency would be 20.9%. That is as uncertain as the absorption near the edge.", "The shift exceeds the gap that it corrects, so the strength of the absorption near the edge is uncertain. Where that absorption is strong, the index is uncertain too, even at long wavelengths. In a magnet one shift for all transitions is crude, and those within an ion's own shell, which colour many such crystals, are missing. Local fields would lower the index and the absorption most for light polarised perpendicular to its chains. If p, d or f levels of Au form a band edge, spin–orbit coupling mixes them, which can brighten a weak or forbidden transition, though not one that parity forbids."]}, "run_times": {"this_property": ["HSE06 single point with band energies (18 atoms, 3×3×3 k-mesh, bands at 12 k-points, spin-polarised): 79 s on 32 vCPUs (Intel Xeon).", "r²SCAN+rVV10 single point with independent-particle optics (18 atoms, 100 k-points, 193 bands, k·p interpolation between the k-points, spin-polarised): 2.5 min on 16 vCPUs (Intel Xeon).", "r²SCAN+rVV10 single point with independent-particle optics (18 atoms, 100 k-points, 1 k-point for the optics, 28 empty bands, spin-polarised): 2.9 min on 16 vCPUs (Intel Xeon).", "Together these used 2.1 vCPU-hours."]}}